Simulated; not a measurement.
{"formula": "Cs2CrAs2", "space_group": "Ibam", "property": "relaxed structure and formation energy", "method": {"name": "r²SCAN+rVV10", "program": "dft", "known_error": "On compounds with a large volume per atom in our tests, it missed measured formation enthalpies by 0.06 eV per atom and volumes by 1.7% on average. Its competing phases and elements may have used any of our builds. Put on one zero, their energies agreed within 0.13 meV per atom in nine of ten, but about one magnetic run in fifty ended in another state."}, "notes": ["A learned potential took the relaxation's first steps, and DFT finished it. No distortion of lower symmetry was looked for, except any that an order of spins or orbitals brings, so the crystal may be unstable against one.", "The hull is built from a list of measured and predicted phases of these elements, in the same method. Most of those were relaxed by a learned potential and then loosely by DFT, which in a few left the potential's cell as it was.", "In our tests the cohesive energies of 22 transition metals missed by 0.4 eV per atom on average, and a compound carries its elements' errors in proportion.", "The states at the Fermi level are averaged over about 0.1 eV.", "Our list of phases has no other structure of this formula, so none was compared.", "r²SCAN puts the magnetic metals Cr, Fe and Co too low in energy beside many of their compounds, so one that has been made can seem unstable, most of all where that element is among its competing phases. In our tests, the formation energies of CoSb, Co₂P, Zr₂Co, HfCo₂, FeGe, FeSi and Cr₃Si lay about 0.1 to 0.2 eV per atom above measured ones, but those of Pt's alloys with Cr or Fe (CrPt₃, FePt, FePt₃ and Fe₃Pt) lay about as far below.", "r²SCAN+rVV10 can give a metal moments that are too large, or that the real one lacks, and can choose the wrong order."], "caution": "Some of these results are doubtful; see the notes after them.", "structure": {"cell": {"a": 7.637, "b": 14.261, "c": 6.478}, "sites": [["Cs", "8j", 0.1505, 0.3466, 0], ["Cr", "4a", 0, 0, 0.25], ["As", "8j", 0.1647, 0.0888, 0]], "relaxed_in": "r²SCAN+rVV10", "before_relaxation": {"source": "a calculated one from the Open Quantum Materials Database", "space_group": "Ibam", "cell": {"a": 7.836, "b": 14.423, "c": 6.478}, "sites": [["Cs", "8j", 0.1575, 0.3496, 0], ["Cr", "4a", 0, 0, 0.25], ["As", "8j", 0.1589, 0.0888, 0]]}}, "values": {"formation_energy_eV_per_atom": -0.495, "energy_above_hull_meV_per_atom": 20, "cohesive_energy_eV_per_atom": 2.78, "band_gap_eV": 0.0, "states_at_fermi_level_per_eV_per_atom": 0.68, "unenhanced_sommerfeld_coefficient_mJ_per_K2_per_mol_of_atoms": 1.6, "density_g_per_cm3": 4.4, "volume_Å3_per_atom": 35.28, "magnetic_order": "ferromagnetic", "kind_of_order_is_decided_in_this_method": false, "net_moment_μB_per_formula_unit": 2.0, "dimensions_of_bonding": 3, "is_polar": false, "nearest_neighbours_Å": {"Cr–As": 2.41, "Cs–As": 3.65}, "neighbours": {"Cs": "6 As at 3.65 to 4.03 Å, 2 Cr at 3.81 Å and 2 Cs at 3.97 Å", "Cr": "4 As at 2.41 Å [CrAs₄ tetrahedron, angles 96 to 117°]", "As": "2 Cr at 2.41 Å (84° apart) and 6 Cs at 3.65 to 4.03 Å"}, "shortest_distances_of_other_pairs_Å": {"Cr–Cr": 3.24}, "lowest_mixture_of_other_formulas": [{"formula": "Cs5As4", "space_group": "C2/m", "share_of_atoms": 0.72, "formation_energy_eV_per_atom": -0.624, "structure_is_by_analogy": true}, {"formula": "CrAs", "space_group": "P6_3/mmc", "share_of_atoms": 0.16, "formation_energy_eV_per_atom": -0.411, "structure_is_from": "the Materials Project"}, {"formula": "Cr", "share_of_atoms": 0.12}], "energy_above_that_mixture_meV_per_atom": 20}, "notes_on_the_results": {"notes": ["Through its 4 As, Cr shares edges with 2 Cr. That count leaves out Cs.", "The formation energy is relative to bcc Cs, antiferromagnetic bcc Cr and grey As.", "The relaxed crystal is itself among the listed phases, one from OQMD.", "The magnetic order is undecided, since the lowest states are too close to rank with confidence."]}, "run_times": {"relaxation_and_ground_state": ["The learned potential PET-OMat, first guess at the structure, which DFT may not use (10 atoms): 13 s on 4 vCPUs (AMD EPYC).", "r²SCAN+rVV10 single point, 2 runs (10 atoms): 33 s (135 k-points, light settings) and 37 s (32 k-points, spin-polarised) on 4 vCPUs (Intel Xeon).", "r²SCAN+rVV10 single point, 11 runs: from 13 s (10 atoms, 128 k-points, spin-polarised, light settings) to 41 s (20 atoms, 75 k-points, spin-polarised) on 16 vCPUs (Intel Xeon), summing to 4.1 min.", "r²SCAN+rVV10 relaxation, 7 runs: from 9 s (10 atoms, 120 k-points, 2 steps) to 5.0 min (20 atoms, 128 k-points, spin-polarised, 7 steps) on 16 vCPUs, summing to 8.0 min.", "r²SCAN+rVV10 single point with band energies, 2 runs (10 atoms, 256 k-points, spin-polarised): 27 s (bands at 4 k-points) and 51 s (bands at 115 k-points) on 16 vCPUs (Intel Xeon).", "Together these used 3.7 vCPU-hours."]}}